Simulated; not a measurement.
{"formula": "CaZnP", "space_group": "C2/m", "property": "elastic stiffness", "method": {"name": "r²SCAN, from the stresses under strains of about 1% with the atoms relaxed, at 0 K", "program": "our DFT code", "known_error": "In our tests of r²SCAN on semiconductors and insulators without moments, the bulk modulus was typically 6% from the measured one (167 crystals), and the shear modulus 4%, mostly too high (57)."}, "notes": ["The constants are the independent ones, in Voigt's notation, with x along a and y in the plane of a and b.", "The first three moduli are a polycrystal's, as Hill's means of Reuss's and Voigt's bounds, and they give the sound speeds and the Debye temperature. The hydrostatic bulk modulus is a single crystal's, in the limit of zero pressure. The minimum conductivity is Cahill's estimate of what vibrations alone would carry in the same solid fully disordered, at high temperature, and isn't the crystal's.", "An elastically stable crystal can still have unstable vibrations."], "structure": {"cell": {"a": 9.803, "b": 4.07, "c": 6.455, "beta": 100.68}, "sites": [["Ca", "4i", 0.1206, 0, 0.293], ["Zn", "4i", 0.3845, 0, 0.0663], ["P", "4i", 0.1757, 0, 0.7516]], "relaxed_in": "r²SCAN", "starting_structure": "a calculated one from the Open Quantum Materials Database"}, "values": {"bulk_modulus_GPa": 62.6, "shear_modulus_GPa": 33.6, "young_modulus_GPa": 85.5, "poisson_ratio": 0.27, "elastically_stable": true, "elastic_constants_GPa": {"C11": 148, "C12": 24.5, "C13": 40.5, "C22": 112, "C23": 47.4, "C33": 83.9, "C44": 22.2, "C55": 42.5, "C66": 40.2, "C15": -3.7, "C25": -8.3, "C35": 6.0, "C46": -5.5}, "density_g_per_cm3": 3.58, "hydrostatic_bulk_modulus_GPa": 61.9, "bulk_modulus_bounds_GPa": [61.9, 63.3], "shear_modulus_bounds_GPa": [30.7, 36.5], "universal_anisotropy_index": 0.96, "bulk_over_shear_modulus": 1.86, "young_moduli_along_x_y_z_GPa": [128, 82.2, 55.2], "linear_compressibilities_along_x_y_z_per_TPa": [3.97, 5.06, 7.12], "longitudinal_sound_speed_km_per_s": 5.48, "transverse_sound_speed_km_per_s": 3.06, "mean_sound_speed_km_per_s": 3.41, "debye_temperature_K": 367, "minimum_lattice_thermal_conductivity_W_per_m_K": 0.85}, "ground_state": {"method": "r²SCAN", "program": "our DFT code", "energy_above_hull_meV_per_atom": 75, "magnetic_order": "none"}, "repeats": [{"of": "small strains", "report": ["VASP relaxed and strained the crystal again, in r²SCAN.", "Elastic constants in GPa (atoms relaxed under strains of about 1%, x along a and y in the plane of a and b): C₁₁ = 150, C₁₂ = 24.6, C₁₃ = 39.8, C₂₂ = 113, C₂₃ = 47.3, C₃₃ = 83.5, C₄₄ = 22.2, C₅₅ = 42.7, C₆₆ = 40.5, C₁₅ = −2.8, C₂₅ = −7.5, C₃₅ = 6.5, C₄₆ = −5.4.", "A polycrystal, by Hill's mean: bulk modulus 62.5 GPa, shear modulus 33.8 GPa, Young's modulus 85.9 GPa, Poisson's ratio 0.27."], "run_times": {"this_calculation": ["The learned potential PET-OMat, finite-difference Hessian to precondition DFT's relaxation, 9 runs (6 atoms): 8 to 12 s each on 4 vCPUs, summing to 92 s."]}}], "notes_on_the_results": {"notes": ["The remaining notes are on the crystal's structure and ground state.", "At its size, the gap in r²SCAN is typically 20 to 40% too narrow, by our tests, and can be under half the real one."]}, "run_times": {"this_property": ["Our DFT code, r²SCAN relaxation in a fixed cell for the elastic constants, 5 runs (6 atoms, 162 k-points): from 11 s to 16 s (both of those: 4 steps) on 4 vCPUs (AMD EPYC), summing to 72 s.", "Our DFT code, r²SCAN relaxation in a fixed cell for the elastic constants, 4 runs (6 atoms, 162 k-points, 4 steps): 9 to 11 s each on 16 vCPUs (AMD EPYC), summing to 40 s.", "Together these used 15 vCPU-minutes."]}}